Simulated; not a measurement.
{"step": "cyclo[CCCCHCHCH]* → CCHCHCHCC*", "face": "C54-TiSi₂(131)", "about": "Part of a network of reactions for the thermal atomic layer deposition of TiSi2 on itself. The slab was cut from the crystal at rev-vdW-DF2's lattice (a = 4.805, b = 8.267, c = 8.541 Å), and is 7.5 Å thick, with its lowest 50% of atoms held and Si and Ti outermost. In rev-vdW-DF2 its surface energy is 10% above that of the lowest face that was tried, (111), at chemical potentials midway between those of the film's equilibria with its two neighbouring solids. In rev-vdW-DF2's tests of this slab with Cl, CO and an adatom, a finer k-mesh than the energies' moved an energy of adsorption by up to 0.01 eV (0.8%), a wider cell (where the site was the same) by 0.008 eV (0.5%), and more held layers by 0.01 eV (0.7%), where the percentages are of those energies' mean size. By rev-vdW-DF2's static energies this ending would take up more Si even at the film's Si-poor limit, so a lone fragment here binds to a face that would probably be partly covered. The film is taken to be this form of the crystal, though it may grow in another, or be amorphous.", "method": "Plane-wave PAW DFT in our DFT code. rev-vdW-DF2 made the structures and vibrations, from starts that learned potentials proposed, and r²SCAN+rVV10, optB88-vdW and RPBE are single points on those structures. optB88-vdW is close kin to rev-vdW-DF2, so their agreement shows little, and RPBE has no dispersion, so it binds large fragments too weakly. A star marks what is adsorbed. Each fragment is alone in its cell on a clean face, where a film that grows is crowded and rough. Energies are electronic, with no zero-point energy unless they say so. The slab is Ti24Si48, with its lowest 36 atoms held, in a cell of 1.11 nm² by 25 Å, with a dipole correction. Its k-mesh is 2×2 shifted for structures and 3×3 shifted for energies, which are extrapolated from a Gaussian smearing of 0.2 eV. Each energy had a search for lower electronic states. rev-vdW-DF2's also tested for a magnet, and the other methods have spin only where it found one. Wavenumbers are with the slab held still, so by the reduced mass the stretch of a bond to one of its atoms is too low, by up to about half where that atom is much the lighter. Reactants and products are each at their lowest found, and apart, from runs that aren't among those timed here. Atoms count as bonded within 1.22 times the sum of their covalent radii plus 0.1 Å, and hollows of different stacking aren't told apart.", "search": "The learned potential PET-MAD began 18 scans and 40 guesses with the bonds half made, and refined the lowest, which it also tried at 24 other places. Another learned potential climbed from 32 copies of the lowest tops. DFT tried 2 of the lowest paths, and a lower one may exist. Moves between sites and conformers are taken to be faster than the step. One calculator jumped between all these structures, which is the likely cause of any warning on its trajectory's energy.", "known_errors": ["Against 15 barriers of small molecules on Ru, Rh, Ir and NiAl, derived from measurements (three are those of functionals that match molecular beams, one of them RPBE), the mean absolute error was 0.41 eV (46% of the mean size) in rev-vdW-DF2, 0.50 (55%) in r²SCAN+rVV10, 0.35 (39%) in optB88-vdW and 0.16 (18%) in RPBE. On average rev-vdW-DF2 put the 7 from the gas 0.56 eV (77%) too low, the 5 splittings on the surface 0.29 eV (31%) too low and the 3 recombinations 0.28 eV (22%) too high. In rev-vdW-DF2, 29 differences between them of over 0.2 eV (0.87 on average) were 58% off, and 86% had the right sign. So rev-vdW-DF2 missed our pass mark (0.2 eV and 25%, with differences under 50% off and 85% right in sign). RPBE met it. Trends between faces are barely tested. No measured case had a halogen, a precursor or a large ligand, or was on Mo or a silicide.", "A random 162 steps were searched again on PET-MAD alone, about three times as hard and from another seed. In rev-vdW-DF2 its top was over 0.1 eV lower (about 14% of a typical barrier) in 24, and that much higher in 11. Only 10 of the lower ones were converged saddles that lead to the products, and those were at most 0.5 eV lower.", "As a test of the program alone, VASP made r²SCAN+rVV10 single points on the same structures for 1099 steps of smaller fragments without spin. Its barriers differed from our DFT code's by a mean 0.004 eV (0.6% of their mean size), and by at most 0.03."], "outcome": "The top is a saddle that was converged on DFT's forces, with a negative curvature along its mode. DFT relaxations from its two sides gave the structures before and after it. Those could stop at 0.05 eV/Å, so either may be a shelf and no true minimum.", "top_above_the_reactants_eV": {"rev-vdW-DF2": 1.16, "r²SCAN+rVV10": 1.26, "optB88-vdW": 1.26, "RPBE": 1.43, "range": "0.27 eV, 21% of their mean size (0.10 eV without RPBE)"}, "reaction_energy_eV": {"rev-vdW-DF2": -0.16, "r²SCAN+rVV10": -0.22, "optB88-vdW": -0.13, "RPBE": 0.07, "range": "0.29 eV, 200% of their mean size (0.09 eV without RPBE)", "signs": "differ, but only by RPBE's"}, "rates": {"about": "By transition-state theory, at kT/h over the highest in free energy of the top and the two sides, with no tunnelling, diffusion or count of equivalent paths. Where two fragments meet, a constant is per site, and is to be multiplied by both coverages. The adsorbate's atoms vibrate harmonically on a rigid slab, with imaginary modes and those under 50 cm⁻¹ raised to that, which understates the entropy of what is loosely bound.", "°C": [200, 300, 400], "forward": {"rev-vdW-DF2_zero_point_change_to_the_top_eV": -0.1, "rev-vdW-DF2_prefactor_over_the_top_at_300_°C_per_s": "3.5e+12", "log10_rate_constant_per_s": {"rev-vdW-DF2": [1.1, 3.2, 4.6], "r²SCAN+rVV10": [0.1, 2.3, 3.9], "optB88-vdW": [0.1, 2.3, 3.9], "RPBE": [-1.7, 0.8, 2.6], "range": [2.8, 2.4, 2.0], "range_without_RPBE": [1.0, 0.9, 0.7]}}, "backward": {"rev-vdW-DF2_zero_point_change_to_the_top_eV": -0.09, "rev-vdW-DF2_prefactor_over_the_top_at_300_°C_per_s": "1.3e+13", "log10_rate_constant_per_s": {"rev-vdW-DF2": [-0.2, 2.2, 3.9], "r²SCAN+rVV10": [-1.7, 0.9, 2.8], "optB88-vdW": [-0.8, 1.7, 3.5], "RPBE": [-0.5, 2.0, 3.7], "range": [1.5, 1.3, 1.1], "range_without_RPBE": [1.5, 1.3, 1.1]}}}, "in_rev-vdW-DF2": {"apart": {"cyclo[CCCCHCHCH]*": "C to 1 Si and 1 Ti (×2); C to 1 Ti (×2)", "CCHCHCHCC*": "C to 2 Si and 1 Ti; C to 1 Si and 1 Ti; C to 1 Ti (×3); C to 2 Si and 2 Ti"}, "along_the_path": {"before": {"eV_against_the_top_on_the_structures_mesh": -1.15, "parting_C1–C9_Å": 1.45, "bonded": "C to 1 Si and 1 Ti (×2); C to 1 Ti (×3); C to 2 Ti"}, "top": {"eV_against_the_top_on_the_structures_mesh": 0.0, "parting_C1–C9_Å": 1.99, "bonded": "C to 1 Si and 1 Ti (×2); C to 1 Ti (×3); C to 2 Si and 2 Ti"}, "after": {"eV_against_the_top_on_the_structures_mesh": -0.57, "parting_C1–C9_Å": 2.81, "bonded": "C to 2 Si and 1 Ti; C to 1 Si and 1 Ti; C to 1 Ti (×3); C to 2 Si and 2 Ti"}}, "at_the_top": {"bonds_to_the_slab_Å": {"C1–Ti(s)": [1.99], "C1–Si(s)": [2.05], "C2–Si(s)": [1.88], "C2–Ti(s)": [2.41], "C3–Ti(s)": [2.3], "C5–Ti(s)": [2.4], "C7–Ti(s)": [2.47], "C9–Si(s)": [1.9, 2.05], "C9–Ti(s)": [2.32, 2.64]}, "own_bonds_Å": {"C1–C2": 1.44, "C2–C3": 1.43, "C3–H4": 1.09, "C3–C5": 1.4, "C5–H6": 1.09, "C5–C7": 1.43, "C7–H8": 1.1, "C7–C9": 1.44}, "bader_charge_e": -3.22, "bader_charges_e": {"C1": -0.85, "C2": -0.8, "C3": -0.13, "H4": 0.06, "C5": -0.13, "H6": 0.05, "C7": -0.18, "H8": 0.04, "C9": -1.26}, "work_function_eV": {"clean": 4.38, "with_it": 4.25}, "d_band_centre_of_the_bonded_atoms_when_clean_eV": 1.04, "largest_move_of_a_slab_atom_Å": 0.51, "wavenumbers_cm-1": "318i 179 222 232 304 340 343 388 432 513 551 638 701 763 853 904 946 995 1092 1182 1251 1325 1380 1432 2934 3069 3085", "structure_Å": "C1 0.00 0.00 0.74; C2 0.45 1.32 1.08; C3 1.51 1.59 2.01; H4 1.59 2.58 2.47; C5 2.50 0.63 2.24; H6 3.33 0.86 2.92; C7 2.51 -0.67 1.64; H8 3.29 -1.34 2.03; C9 1.53 -1.28 0.78; Si(s) 1.07 -0.34 -0.99; Ti(s) -0.97 -1.55 -0.05; Si(s) -0.18 2.71 -0.02; Ti(s) 2.60 1.46 0.00; Ti(s) 3.42 -1.36 -0.55; Si(s) 1.58 -3.14 0.39"}}, "run_times": ["a search for a fragment's poses with the learned potential PET-MAD (81 atoms): 744 s on 16 vCPUs (AMD EPYC).", "a search for a step's saddles with the learned potential PET-MAD (81 atoms): 504 s on 16 vCPUs (Intel Xeon).", "rev-vdW-DF2 search for a saddle and its ends in our DFT code, with the learned potential PET-MAD choosing the steps, 2 runs (81 atoms): 333 to 628 s each on 16 vCPUs (AMD EPYC, Intel Xeon).", "rev-vdW-DF2 relaxation of a slab in our DFT code (72 atoms): 31 s on 16 vCPUs (AMD EPYC).", "rev-vdW-DF2 single point on a slab in our DFT code, with a search for lower electronic states, 3 runs (72 to 81 atoms): 14 to 344 s each on 16 vCPUs (AMD EPYC).", "r²SCAN+rVV10 single point on a slab in our DFT code, with a search for lower electronic states, 2 runs (72 to 81 atoms): 104 to 202 s each on 16 vCPUs (AMD EPYC, Intel Xeon).", "optB88-vdW single point on a slab in our DFT code, with a search for lower electronic states, 2 runs (72 to 81 atoms): 31 to 53 s each on 16 vCPUs (AMD EPYC, Intel Xeon).", "RPBE single point on a slab in our DFT code, with a search for lower electronic states, 2 runs (72 to 81 atoms): 27 to 40 s each on 16 vCPUs (Intel Xeon).", "searches for saddles and their ends with a learned potential, and not DFT (81 atoms): 37 s on one shared H100.", "rev-vdW-DF2 force constants of an adsorbate by finite differences in our DFT code, 2 runs (81 atoms): 349 to 502 s each on 16 vCPUs (AMD EPYC)."]}